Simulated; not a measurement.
{"material": "amorphous As₂₀Sb₁₁Te₆₉", "nominal_atomic_percent": {"As": 20.0, "Sb": 11.0, "Te": 69.0}, "how_its_cells_were_made": "A learned potential (a NEP) cooled 6 melts of about 100 atoms (starting temperature 1200 K) at 0.7 K/ps, under 0.3 GPa, and another, PET-MAD, annealed them. VASP, in r²SCAN+rVV10 without spin, then relaxed each glass's atoms and volume at 0 K. The melts were cooled under a load, which was chosen to bring six trial glasses near their measured densities. So fast a quench leaves more disorder than a real glass has, and the composition may really crystallise or unmix.", "cell": "Number 5 of 6. One cell's values scatter about the glass's.", "atoms_in_the_cell": {"As": 19, "Sb": 11, "Te": 67}, "structure": {"method": "A learned potential's quench, last relaxed in r²SCAN+rVV10 by our DFT code.", "cubic_cell_side_angstrom": 14.929, "positions_angstrom": {"As": [[11.35, 14.18, 3.24], [7.47, 12.24, 5.61], [3.96, 3.57, 10.9], [7.36, 0.54, 7.49], [9.04, 13.81, 6.7], [2.63, 4.16, 3.57], [14.15, 9.63, 10.59], [14.57, 11.88, 2.68], [9.78, 14.55, 10.59], [1.92, 11.67, 5.46], [4.77, 4.5, 2.41], [6.07, 2.51, 3.12], [8.98, 10.87, 2.91], [13.79, 12.57, 6.2], [0.46, 13.44, 4.5], [2.7, 1.4, 10.69], [10.27, 13.04, 0.18], [8.25, 12.82, 1.56], [13.77, 1.76, 11.85]], "Sb": [[10.38, 5.39, 5.93], [3.42, 10.04, 1.87], [10.35, 8.85, 8.93], [6.31, 5.94, 8.29], [3.88, 3.23, 0.21], [14.44, 3.91, 5.25], [13.64, 6.76, 8.09], [2.99, 0.07, 2.71], [12.66, 2.13, 14.31], [0.34, 13.46, 13.15], [2.51, 5.33, 7.74]], "Te": [[4.4, 6.28, 5.53], [11.65, 11.4, 8.96], [8.26, 9.85, 6.49], [1.34, 2.4, 2.04], [9.12, 11.47, 13.22], [12.25, 7.75, 10.8], [10.03, 3.46, 12.71], [0.69, 5.26, 10.26], [12.69, 3.87, 7.42], [4.99, 3.32, 8.52], [8.2, 9.28, 10.91], [11.18, 10.03, 1.75], [4.14, 12.12, 4.05], [12.86, 14.74, 7.29], [0.52, 2.36, 9.37], [2.3, 6.02, 14.67], [1.59, 6.29, 2.42], [0.58, 9.76, 3.88], [9.01, 3.7, 1.18], [9.02, 12.5, 9.03], [3.87, 8.37, 14.38], [6.26, 4.43, 14.06], [13.19, 14.11, 11.37], [9.45, 6.44, 0.37], [4.99, 7.02, 10.54], [11.62, 3.41, 2.17], [11.79, 3.11, 10.59], [1.65, 12.2, 10.07], [13.4, 11.16, 13.31], [6.81, 7.55, 0.4], [4.36, 13.04, 13.31], [5.16, 12.62, 6.86], [2.64, 8.29, 8.9], [6.05, 13.97, 9.27], [2.05, 13.75, 7.84], [9.48, 2.46, 5.39], [7.63, 14.22, 12.08], [8.77, 14.71, 3.4], [14.35, 4.42, 13.89], [7.94, 6.27, 4.48], [4.45, 1.33, 4.82], [0.06, 9.41, 7.95], [4.04, 8.88, 6.36], [5.15, 0.6, 0.93], [14.54, 9.18, 0.08], [7.01, 3.84, 5.46], [14.12, 14.86, 0.52], [1.74, 2.55, 6.77], [9.18, 0.34, 14.2], [12.33, 1.12, 4.9], [5.48, 11.24, 0.15], [12.12, 5.73, 3.7], [1.07, 8.03, 11.6], [9.17, 1.63, 9.04], [6.14, 2.59, 12.0], [9.1, 6.05, 11.99], [11.64, 12.02, 4.72], [1.68, 1.48, 13.08], [10.57, 9.16, 14.1], [11.78, 8.03, 6.22], [13.06, 6.8, 0.01], [4.09, 11.35, 11.05], [7.04, 9.09, 2.75], [9.05, 5.62, 9.18], [0.56, 6.5, 5.85], [1.66, 12.09, 0.93], [6.48, 9.15, 8.6]]}}, "density": {"method": "The volume that VASP's r²SCAN+rVV10 gave after the learned potential's quench.", "known_error": "It was about 4% under the measured density in 32 chalcogenide glasses and films.", "g_per_cm3": 5.65}, "thermal_conductivity": {"method": "Calculated by the harmonic theory of Allen and Feldman, in r²SCAN+rVV10 without spin, by our plane-wave PAW DFT code. That relaxed the cell's atoms again at its volume, to 0.003 eV/Å, and found its force constants by perturbation theory, at 300 eV and Γ. They were interpolated to 4×4×4 wavevectors. The long-ranged forces of the Born charges are left out in this cell, where the filled and empty levels at that k-point, which may be a defect's, lie within 0.5 eV, and the levels there are smeared by 0.05 eV. A mode's diffusivity sums its couplings to the others by the heat flux, and we gave that sum's delta function a Gaussian's standard deviation of 0.28 meV, which is four spacings of the lower half of the modes. The modes have Bose–Einstein statistics, and the structure is frozen at every temperature. Anharmonicity, the long free paths of sound waves, any electrons' heat and a film's interfaces are left out.", "known_error": "It usually reads low, and it failed its check on changes. For about 35 chalcogenide glasses and films at room temperature, it gave a median of about 0.75 of the measured value, and 0.6 to 1.15 for eight in ten. Most bulk selenides read about 0.7, as did Ge₂Sb₂Te₅, the best-measured film, while one laboratory's films and two Te-rich glasses mostly read high. It followed the changes among bulk Ge–Ga–Se glasses, but among like tellurides it did worse than assuming none. Other temperatures are unchecked, and many such glasses soften or crystallise below 600 K.", "cautions": ["Some of these results are doubtful; see the notes after them."], "at_300_k_w_per_m_k": 0.137, "along_x_y_and_z_at_300_k_w_per_m_k": [0.146, 0.13, 0.137], "by_temperature_w_per_m_k": {"100 K": 0.13, "150 K": 0.134, "200 K": 0.136, "250 K": 0.137, "300 K": 0.137, "400 K": 0.138, "500 K": 0.138, "600 K": 0.138}, "notes_on_the_results": {"cautions": ["In this cell, some interpolated modes away from Γ are imaginary, and are left out."]}}, "run_times": ["r²SCAN+rVV10 relaxation, perturbation theory and Allen–Feldman sums in our DFT code (97 atoms): 1,101 s on 16 vCPUs (AMD EPYC)."]}